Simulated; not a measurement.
{"formula": "Rb3K3CaBr8", "space_group": "R-3m", "property": "relaxed structure and formation energy", "method": {"name": "r²SCAN+rVV10", "program": "dft"}, "notes": ["A learned potential took the relaxation's first steps, and DFT finished it. No distortion of lower symmetry was looked for, except any that an order of spins or orbitals brings, so the crystal may be unstable against one.", "The hull is built from a list of measured and predicted phases of these elements, in the same method. Most of those were relaxed by a learned potential and then loosely by DFT, which in a few left the potential's cell as it was.", "A label such as Br1 counts that element's sites, in the structure's order.", "The formation energy is relative to bcc Rb, bcc K, fcc Ca and solid Br₂.", "Our list of phases has no other structure of this formula, so none was compared.", "The gap of a halide in r²SCAN+rVV10 is typically 25 to 35% too narrow, by our tests."], "values": {"formation_energy_eV_per_atom": -2.044, "energy_above_hull_meV_per_atom": 21, "cohesive_energy_eV_per_atom": 3.33, "band_gap_eV": 5.04, "gap_is_direct": true, "least_direct_gap_eV": 5.04, "density_g_per_cm3": 2.99, "volume_Å3_per_atom": 39.04, "magnetic_order": "none", "dimensions_of_bonding": 3, "is_polar": false, "nearest_neighbours_Å": {"Ca–Br": 2.92, "K–Br": 3.26, "Rb–Br": 3.38}, "neighbours": {"Rb": "6 Br (2 at 3.38 and 4 at 3.41 Å) [RbBr₆ octahedron, angles 75 to 105°]", "K": "6 Br (2 at 3.26 and 4 at 3.29 Å) [KBr₆ octahedron, angles 77 to 103°]", "Ca": "6 Br at 2.92 Å [CaBr₆ octahedron]", "Br1": "3 K at 3.26 Å and 3 Rb at 3.38 Å", "Br2": "1 Ca at 2.92 Å, 2 K at 3.29 Å and 2 Rb at 3.41 Å"}, "lowest_mixture_of_other_formulas": [{"formula": "Rb4CaBr6", "space_group": "R-3c", "share_of_atoms": 0.489, "formation_energy_eV_per_atom": -2.101, "structure_is_from": "Alexandria"}, {"formula": "KBr", "space_group": "Fm-3m", "share_of_atoms": 0.4, "formation_energy_eV_per_atom": -1.979, "structure_is_from": "the Materials Project"}, {"formula": "RbCaBr3", "space_group": "Cmcm", "share_of_atoms": 0.111, "formation_energy_eV_per_atom": -2.219, "structure_is_by_analogy": true}], "energy_above_that_mixture_meV_per_atom": 21}, "structure": {"cell": {"a": 9.289, "c": 23.512}, "sites": [["Rb", "9d", 0.5, 0, 0.5], ["K", "9e", 0.5, 0, 0], ["Ca", "3a", 0, 0, 0], ["Br", "6c", 0, 0, 0.2545], ["Br", "18h", 0.149, 0.851, 0.0707]], "relaxed_in": "r²SCAN+rVV10", "before_relaxation": {"source": "a calculated one from the Alexandria database", "space_group": "R-3m", "cell": {"a": 9.519, "c": 23.952}, "sites": [["Rb", "9d", 0.5, 0, 0.5], ["K", "9e", 0.5, 0, 0], ["Ca", "3a", 0, 0, 0], ["Br", "6c", 0, 0, 0.2542], ["Br", "18h", 0.1471, 0.8529, 0.0701]]}}, "notes_on_the_results": {"notes": ["No moments survive from a start with parallel spins.", "The band gap is direct, at Γ."], "on_the_method": {"known_error": "On compounds with a large volume per atom in our tests, it missed measured formation enthalpies by 0.06 eV per atom and volumes by 1.7% on average. Its competing phases and elements may have used any of our builds. Put on one zero, their energies agreed within 0.13 meV per atom in nine of ten, but about one magnetic run in fifty ended in another state."}}, "run_times": {"relaxation_and_ground_state": ["The learned potential PET-MAD, first guess at the structure, which DFT may not use (15 atoms): 12 s on 4 vCPUs (AMD EPYC).", "r²SCAN+rVV10 single point (15 atoms, 16 k-points, spin-polarised): 15 s on 4 vCPUs (AMD EPYC).", "r²SCAN+rVV10 relaxation, 2 runs (15 atoms): 8 s (16 k-points, 5 steps) and 8 s (4×4×4 k-mesh, 2 steps) on 16 vCPUs (AMD EPYC).", "r²SCAN+rVV10 single point with band energies (15 atoms, 16 k-points, bands at 30 k-points): 9 s on 16 vCPUs (AMD EPYC).", "r²SCAN+rVV10 single point with band energies (15 atoms, 16 k-points, bands at 3 k-points): 10 s on 4 vCPUs (AMD EPYC).", "Together these used 9.1 vCPU-minutes."]}}